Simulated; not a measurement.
{"formula": "Ba2CaAl2Sb4", "space_group": "C2/m", "property": "orbital make-up of the electronic states", "method": {"name": "r²SCAN+rVV10, with Löwdin's projections of the states", "program": "our DFT code", "known_error": "In our tests on 61 crystals, our DFT code and VASP agreed within 0.05 eV on a centre and 1 point on a share nine times in ten, but another choice of orbitals often changes a share by 10 to 60% of itself, and typically moves a centre by 0.1 eV, or by 0.3 for an early metal's d and 0.7 for a metal's p."}, "notes": ["Our DFT code projects the states on free atoms' orbitals, made orthogonal by Löwdin's method, and our own script averages over energy, so counts and shares are approximate.", "A shell's centre is the mean energy of the middle 80% of its filled states, over all its element's atoms, and its marks are the means around their 10% and 90% points. Its count includes its share of the bonds, so a formally empty shell has one too.", "Energies are from the valence-band top, and states are counted down to −17 eV. A shell may have gaps between its marks, so its centre is a mean and needn't be a level. Weight in a distant band can pull a mark far out, and the centre too.", "The shares of the highest filled and the lowest empty state are means over any states that are degenerate with them. Those within 0.3 eV can differ, since a flatter band nearby can outweigh that state.", "The empty d shells of Ba and Ca are projected on for the shares, and not for the counts.", "The d shells of Ba and Ca are wide enough to take in part of the neighbours' states, so their weight in the filled states can be too high.", "These states are calculated without spin–orbit coupling, which would split Ba 5p and Sb 5p."], "caution": "Some of these results are doubtful; see the notes after them.", "structure": {"cell": {"a": 16.791, "b": 4.419, "c": 8.254, "beta": 109.37}, "sites": [["Ba", "4i", 0.1247, 0, 0.5513], ["Ca", "2a", 0, 0, 0], ["Al", "4i", 0.3312, 0, 0.0232], ["Sb", "4i", 0.2098, 0, 0.189], ["Sb", "4i", 0.4807, 0, 0.2566]], "relaxed_in": "r²SCAN+rVV10", "starting_structure": "a calculated one from the Alexandria database"}, "values": {"filled_shells": {"Ba 5p": {"electrons_per_atom": 6.0, "centre_eV": -14.06, "lower_mark_eV": -14.3, "upper_mark_eV": -13.8}, "Al 3p": {"electrons_per_atom": 2.0, "centre_eV": null, "lower_mark_eV": null, "upper_mark_eV": -1.8}, "Sb 5s": {"electrons_per_atom": 1.6, "centre_eV": -9.05, "lower_mark_eV": -10.5, "upper_mark_eV": -5.3}, "Sb 5p": {"electrons_per_atom": 4.3, "centre_eV": -2.24, "lower_mark_eV": -4.7, "upper_mark_eV": -0.7}}, "shares_within_0.3_eV_of_the_valence_band_top_percent": {"Sb 5p": 74, "Ba 5d": 14, "Ca 3d": 3, "Al 3p": 2, "Sb 5s": 1, "the rest": 6}, "shares_within_0.3_eV_of_the_conduction_band_bottom_percent": {"Al 3p": 23, "Ba 5d": 17, "Sb 5p": 11, "Sb 5s": 5, "Ca 3d": 3, "the rest": 40}, "shares_of_the_highest_filled_state_percent": {"Sb 5p": 79, "Ba 5d": 12, "Al 3p": 4, "the rest": 4}, "shares_of_the_lowest_empty_state_percent": {"Ba 5d": 26, "Al 3p": 24, "Ca 3d": 8, "Sb 5p": 6, "Sb 5s": 5, "the rest": 30}}, "ground_state": {"method": "r²SCAN+rVV10", "program": "our DFT code", "energy_above_hull_meV_per_atom": 3, "magnetic_order": "none"}, "notes_on_the_results": {"notes": ["Part of Al 3p lies far down, among the s bands, which pull its lower mark down to −9.9 eV, and can pull its centre too, which comes out at −4.64 eV, so neither is given as a value.", "The highest energy at which Ba 5p holds most of the states is −13.85 eV, and the next band begins 2.80 eV above that.", "The rest of the states lies in shells that aren't named, such as most elements' outer s, or in no orbital, as between the atoms. At the conduction-band bottom it is so large that the named shells are a poor description. Most metals' empty p shells aren't projected on, so their neighbours' counts and shares take in part of that weight.", "The remaining notes are on the crystal's structure and ground state.", "In r²SCAN+rVV10, a gap as narrow as this crystal's is often half the real one, or less."]}, "run_times": {"this_property": ["Our DFT code, r²SCAN+rVV10 single point with density of states, 2 runs (9 atoms, 196 k-points, 1,183-point k-mesh for the density of states): 41 to 47 s each on 16 vCPUs (AMD EPYC).", "Of these, the runs added for the analysis of the shells (methods run: r²SCAN+rVV10) used 11 vCPU-minutes.", "Of these, the runs added for the analysis of the band edges (methods run: r²SCAN+rVV10) used 13 vCPU-minutes.", "A calculation may also rest on runs that weren't added for it."]}}